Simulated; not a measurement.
{"formula": "Rb3IO4", "space_group": "Imm2", "property": "spin–orbit splittings at the band edges", "method": {"name": "r²SCAN with spin–orbit coupling", "program": "dft", "known_error": "In our tests on 11 semiconductors with no atom heavier than tellurium, r²SCAN's split-off energies were typically 5% under the measured ones (in Carrier and Wei, arXiv:cond-mat/0403409), while its gaps are usually too narrow, and its spin splittings have had only one test against measurement (Sakano et al., arXiv:1205.3005)."}, "notes": ["The bands, and so the gap, were made self-consistent with spin–orbit coupling, with no atom moved.", "Coordinates of k are in the reciprocal axes of the conventional cell.", "The remaining notes are on the crystal's structure and ground state.", "The gap in r²SCAN is typically 20 to 30% too narrow, by our tests."], "values": {"r²SCAN_gap_without_the_coupling_eV": 2.71, "r²SCAN_gap_with_the_coupling_eV": 2.71, "valence_top_at": "near k = (0.48, 0.49, 0.01)", "conduction_bottom_at": "near k = (0.48, 0.45, 0)", "valence_spin_splitting_meV": 1, "valence_spin_splitting_coefficient_α_eV_Å": 0.06, "conduction_spin_splitting_meV": 8, "conduction_spin_splitting_coefficient_α_eV_Å": 0.13}, "structure": {"cell": {"a": 6.269, "b": 9.445, "c": 5.885}, "sites": [["Rb", "2a", 0, 0, 0], ["Rb", "4d", 0, 0.2451, 0.478], ["I", "2b", 0, 0.5, 0.9684], ["O", "4c", 0.268, 0, 0.659], ["O", "4d", 0, 0.2942, 0.9629]], "relaxed_in": "r²SCAN", "starting_structure": "a calculated one from the Alexandria database"}, "ground_state": {"method": "r²SCAN", "program": "dft", "energy_above_hull_meV_per_atom": 77, "magnetic_order": "none"}, "notes_on_the_results": {"notes": ["Without the coupling, neither edge is a threefold level that lies clear of the other bands, so no split-off energy is given.", "Spins at the valence edge: the band's two branches lie 1.1 meV apart. The edge lies 0.023 Å⁻¹ from the zone-boundary point k = (0.5, 0.5, 0), where time reversal makes them meet, and under 1 meV higher than the band there. Near that point they part by 2αk, with a linear coefficient α of 0.06 eV Å roughly along [1 3 0] and next to nothing across it. The spins keep mostly to one axis, roughly along [3 −1 0]. Their component along it makes up 94% of their squared length, with each direction of k weighted by its splitting squared. The points that are equivalent to it, or nearly, have other axes, and over them all the share is 82%. Rashba's pattern makes up 71% of the spins' squared length, with the same weights.", "Spins at the conduction edge: the band's two branches lie 7.6 meV apart. The edge lies 0.038 Å⁻¹ from the zone-boundary point k = (0.5, 0.5, 0), where time reversal makes them meet, and 2.4 meV lower than the band there. Near that point they part by 2αk, with a linear coefficient α of 0.13 eV Å roughly along [3 1 0] and next to nothing across it. The spins keep mostly to one axis, roughly along [0 1 0]. Their component along it makes up 100% of their squared length, with each direction of k weighted by its splitting squared. Rashba's pattern makes up 46% of the spins' squared length, with the same weights."]}, "run_times": {"this_property": ["r²SCAN+SOC single point with band energies (8 atoms, 48 k-points, with a search for the band edges over many further k-points): 18 min on 16 vCPUs (Intel Xeon)."]}}